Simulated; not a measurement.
{"material": "amorphous As₃₉Ge₁₈Te₂₈Se₁₅", "family": "selector and phase-change alloys", "design": {"base": "As", "second": "Ge", "second_percent": 18, "third": "Te", "third_percent": 28, "fourth": "Se", "fourth_percent": 15}, "nominal_atomic_percent": {"As": 39.0, "Ge": 18.0, "Se": 15.0, "Te": 28.0}, "method": "One cell of this glass, which learned potentials quenched from the melt and DFT then relaxed. One cell's values scatter about the glass's. The melts were cooled under a load, which was chosen to bring six trial glasses near their measured densities. So fast a quench leaves more disorder than a real glass has, and the composition may really crystallise or unmix. VASP then calculated the cells in r²SCAN+rVV10 at one k-point, without spin. A cell counts as relaxed if no force is over 0.15 eV/Å. A learned potential proposes how the ions follow a strain or a field, and directions in which it slides are pinned. That can leave one cell's modulus a fifth too high. The moduli are Voigt's averages, an upper bound. Neighbours are counted within 0.4 Å of the sum of their covalent radii but not across four-membered rings, and their means are over the atoms. The mean bond length averages each kind of bond's median. The formation energy is from the elements' crystals and molecules, whose runs had their own cutoff and k-meshes, with no correction. The electrons' responses are plain r²SCAN's. The spectrum is of independent electrons on a finer mesh, with the empty bands raised by HSE06's shift. Tauc's line is fitted where α is 100,000 to 400,000 per cm. The index is at 1550 nm, from that spectrum alone. The index leaves out the defects' absorption, below the Tauc gap or under 0.25 eV in r²SCAN. A nearly gapless cell's index can be a fifth from the others'.", "check_against_measurements": {"summary": "Against measurements on chalcogenide films and glasses, this method's mean error, and its root-mean-square error in a change, were: density 3% low and 4% (32 cases, and 1 with no value); Young's modulus 14% low and 20% (32 cases); index 7% high and 11% (18 cases); dielectric constant κ 4% high and 24% (8 cases, and 2 with no value); Tauc gap 22% low and 29% (27 cases). Over amorphous materials of all sorts, they were 1% high and 2% for 50 bond lengths, and 1% high and 13% for 53 coordination numbers. Between like materials the Tauc gap did no better than predicting no change. There were too few cases to judge dielectric constant κ. No formation energy or thermal conductivity was compared.", "properties": {"density": {"bar": "met", "least_change_taken_as_resolved": "10%"}, "Young's modulus": {"bar": "missed, with an error in a change of 20%, against a bar of 13% and 44% for predicting no change", "least_change_taken_as_resolved": "22%"}, "refractive index": {"bar": "missed, with an error in a change of 11%, against a bar of 3.5% and 22% for predicting no change", "least_change_taken_as_resolved": "13%"}, "mean bond length": {"bar": "missed, with an error in a change of 2.7% among films, against a bar of 2% and 22% for predicting no change", "least_change_taken_as_resolved": "4%"}, "mean coordination number": {"bar": "missed, with an error in a change of 13% (15% among films), against a bar of 10% and 69% for predicting no change", "least_change_taken_as_resolved": "17%"}}, "failed": {"Tauc gap, between like materials": "an error in a change of 29%, against a bar of 9% and 24% for predicting no change"}}, "atoms_in_the_cell": {"As": 40, "Ge": 18, "Se": 15, "Te": 28}, "density_g_per_cm3": 5.063, "youngs_modulus_gpa": 26.659, "mean_coordination": 2.752, "mean_bond_length_angstrom": 2.537, "formation_energy_ev_per_atom": 0.03, "bulk_modulus_gpa": 18.339, "shear_modulus_gpa": 10.598, "failures": [], "structure_from_the_learned_potential": {"cubic_cell_side_angstrom": 14.36, "positions_angstrom": {"As": [[5.867, 2.438, 0.739], [10.313, 9.716, 9.968], [5.811, 7.26, 12.233], [13.121, 6.805, 13.348], [13.423, 10.602, 14.039], [12.673, 12.773, 6.977], [1.563, 0.724, 5.821], [4.101, 1.266, 12.944], [13.251, 7.108, 9.705], [8.73, 0.17, 4.141], [7.919, 8.971, 10.197], [5.811, 5.922, 14.302], [6.507, 3.859, 13.15], [12.152, 0.647, 6.128], [9.356, 8.92, 13.731], [3.44, 10.262, 11.244], [11.112, 7.746, 8.659], [8.07, 7.455, 8.203], [10.704, 7.059, 3.813], [3.453, 6.813, 2.255], [13.847, 4.575, 14.178], [8.991, 13.012, 9.756], [8.282, 7.323, 12.035], [0.171, 1.336, 8.995], [10.616, 1.465, 7.934], [2.978, 7.482, 9.094], [4.298, 10.036, 0.81], [7.052, 3.042, 6.425], [8.877, 14.128, 7.528], [11.606, 6.522, 11.474], [2.558, 8.263, 5.693], [14.048, 2.127, 6.695], [11.745, 8.999, 6.681], [3.423, 5.434, 0.221], [14.35, 12.099, 12.28], [7.115, 1.321, 8.265], [10.889, 12.496, 1.433], [3.636, 3.275, 1.435], [13.997, 14.185, 13.552], [9.667, 8.714, 5.409]], "Ge": [[11.735, 3.535, 0.51], [5.805, 7.378, 7.187], [5.169, 9.574, 12.89], [3.506, 1.991, 6.854], [11.763, 14.232, 12.602], [5.71, 12.761, 11.48], [6.855, 13.23, 3.19], [13.321, 12.705, 1.032], [6.526, 10.583, 1.67], [4.629, 5.244, 3.879], [10.128, 0.454, 2.095], [11.108, 7.354, 0.297], [2.436, 12.137, 12.479], [1.596, 8.786, 11.972], [6.905, 1.865, 4.277], [10.698, 1.956, 13.302], [10.372, 5.352, 7.556], [11.83, 4.179, 10.883]], "Se": [[10.018, 10.88, 7.936], [7.073, 10.95, 12.556], [1.186, 7.291, 7.459], [9.804, 3.024, 11.388], [6.279, 6.697, 4.929], [4.572, 3.308, 11.782], [9.662, 10.899, 4.48], [7.351, 12.685, 0.93], [10.486, 12.392, 13.423], [12.331, 4.195, 8.584], [11.994, 8.374, 2.278], [2.285, 1.811, 0.088], [4.481, 5.733, 8.377], [8.84, 1.401, 0.326], [6.252, 11.076, 4.007]], "Te": [[9.753, 5.177, 0.749], [9.624, 3.126, 5.883], [13.89, 9.543, 10.502], [2.054, 6.313, 11.315], [12.06, 11.872, 4.475], [2.082, 11.467, 3.391], [2.763, 4.464, 5.765], [1.064, 13.422, 7.799], [8.142, 5.094, 9.245], [11.712, 13.83, 10.05], [3.627, 12.547, 0.412], [12.13, 2.094, 2.665], [12.593, 6.575, 5.57], [7.625, 0.274, 11.419], [0.385, 13.592, 3.053], [6.369, 11.842, 8.983], [8.017, 8.461, 1.561], [4.411, 9.584, 7.039], [0.93, 6.515, 2.854], [0.863, 10.247, 5.621], [2.282, 2.877, 9.088], [6.926, 3.972, 2.641], [5.259, 13.961, 7.526], [4.801, 0.462, 3.59], [1.195, 9.177, 0.203], [13.937, 3.129, 11.972], [2.772, 14.322, 11.043], [0.902, 3.903, 3.738]]}}, "structure_relaxed_by_dft": {"cubic_cell_side_angstrom": 14.377, "positions_angstrom": {"As": [[5.88, 2.376, 0.772], [10.27, 9.695, 10.11], [5.803, 7.189, 12.205], [13.163, 6.808, 13.471], [13.398, 10.571, 13.942], [12.703, 12.882, 7.073], [1.392, 0.896, 5.659], [4.09, 1.219, 12.847], [13.336, 7.173, 9.756], [8.762, 0.191, 4.224], [7.899, 8.918, 10.192], [5.859, 5.845, 14.285], [6.512, 3.765, 13.136], [12.027, 0.723, 6.169], [9.357, 8.826, 13.715], [3.484, 10.274, 11.242], [11.163, 7.794, 8.753], [8.094, 7.421, 8.17], [10.731, 7.272, 3.883], [3.508, 6.824, 2.152], [13.947, 4.566, 14.217], [9.008, 13.027, 9.774], [8.27, 7.228, 12.005], [14.377, 1.523, 8.848], [10.543, 1.573, 8.004], [2.948, 7.443, 9.077], [4.336, 10.016, 0.797], [7.009, 3.055, 6.526], [8.794, 14.204, 7.591], [11.697, 6.621, 11.544], [2.554, 8.151, 5.652], [13.923, 2.317, 6.557], [11.816, 9.101, 6.799], [3.454, 5.344, 0.176], [14.36, 12.151, 12.267], [7.016, 1.345, 8.413], [10.835, 12.437, 1.444], [3.637, 3.2, 1.446], [14.0, 14.191, 13.628], [9.738, 8.924, 5.513]], "Ge": [[11.852, 3.501, 0.616], [5.816, 7.337, 7.212], [5.202, 9.524, 12.893], [3.415, 1.955, 6.816], [11.763, 14.303, 12.664], [5.758, 12.686, 11.471], [6.952, 13.21, 3.224], [13.276, 12.632, 0.997], [6.59, 10.558, 1.679], [4.651, 5.314, 3.849], [10.169, 0.386, 2.161], [11.12, 7.311, 0.384], [2.438, 12.121, 12.531], [1.627, 8.79, 11.954], [6.836, 1.81, 4.381], [10.735, 2.012, 13.385], [10.315, 5.446, 7.497], [11.816, 4.264, 10.917]], "Se": [[10.108, 10.933, 8.079], [7.124, 10.892, 12.611], [1.158, 7.196, 7.438], [9.779, 3.187, 11.548], [6.376, 6.589, 4.975], [4.524, 3.331, 11.778], [9.873, 11.183, 4.698], [7.41, 12.669, 0.947], [10.466, 12.439, 13.466], [12.323, 4.241, 8.589], [12.02, 8.511, 2.291], [2.297, 1.806, 14.376], [4.488, 5.693, 8.379], [8.9, 1.469, 0.462], [6.392, 11.032, 4.035]], "Te": [[9.883, 5.138, 1.055], [9.575, 3.132, 5.914], [13.99, 9.615, 10.464], [1.972, 6.291, 11.248], [12.328, 11.948, 4.553], [2.141, 11.271, 3.252], [2.749, 4.418, 5.584], [0.905, 13.546, 7.615], [8.095, 5.061, 9.244], [11.699, 13.936, 10.114], [3.712, 12.529, 0.403], [12.268, 1.933, 2.686], [12.622, 6.651, 5.607], [7.619, 0.241, 11.454], [0.489, 13.444, 2.943], [6.419, 11.8, 8.912], [8.051, 8.401, 1.559], [4.37, 9.512, 6.993], [0.904, 6.683, 2.68], [0.796, 10.076, 5.439], [2.21, 2.893, 9.024], [6.821, 3.965, 2.681], [5.223, 13.988, 7.531], [4.813, 0.338, 3.572], [1.272, 9.308, 0.177], [13.919, 3.169, 11.992], [2.599, 14.348, 11.075], [0.961, 4.045, 3.484]]}}, "run_times": ["melt and quench on a learned NEP in LAMMPS, and an anneal on PET-MAD-S 1.6, 6 runs (99 to 101 atoms): 1,169 to 1,225 s each on 4 vCPUs (AMD EPYC).", "r²SCAN+rVV10 relaxation in VASP, 6 runs (99 to 101 atoms): 282 to 986 s each on 16 vCPUs (AMD EPYC, Intel Xeon).", "r²SCAN response to a field in VASP, with no result: 6,230 s on 16 vCPUs (AMD EPYC).", "r²SCAN+rVV10 elastic constants in VASP, 6 runs (99 to 101 atoms): 596 to 1,082 s each on 16 vCPUs (AMD EPYC, Intel Xeon).", "HSE06 levels in VASP, 4 runs (99 to 101 atoms): 172 to 251 s each on 16 vCPUs (AMD EPYC, Intel Xeon).", "r²SCAN optical spectrum in VASP, 4 runs (99 to 101 atoms): 416 to 1,192 s each on 16 vCPUs (AMD EPYC, Intel Xeon).", "r²SCAN response to a field in VASP, 3 runs (99 to 101 atoms): 2,056 to 2,233 s each on 16 vCPUs (AMD EPYC).", "r²SCAN+rVV10 force constants in VASP, 3 runs (99 to 101 atoms): 329 to 714 s each on 16 vCPUs (AMD EPYC, Intel Xeon)."]}